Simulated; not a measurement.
{"subject": "A step of wet etching: the Si–O bond of SiF₂–O in the ring SiF₂O(SiH₂O), attacked in water by water, helped by H₃PO₄, with 3 further water molecules", "context": "The cluster is a free molecule that stands for one site of strained SiO₂, with no lattice to hold it. The etchant is met in hot phosphoric acid. Clusters and etchants are crossed systematically, so this needn't be a workable etch, and one step's rate isn't a film's etch rate.", "cluster_smiles": "F[Si:1]1(F)O[SiH2][O:2]1", "etchant_smiles": "[OH2:3].OP(O)(O)=O", "numbered_atoms": "1 is the centre, 2 leaves it, and 3 or an atom like it attacks. Protons on N, O, S and halogens are free to move, so the names are of the starting forms.", "total_charge": 0, "method": {"search": "A learned potential (OrbMol-v2), with a correction for the solvent that we fitted to DFT, searched at random for the complexes, intermediates and saddles, with protons passing directly or by way of the other molecules. It kept only paths on which the named etchant breaks the named bond, though a water may bind the centre too, and which leave the cluster's other bonds whole. So an attack by another of the molecules, on another bond or on a capping group may be faster. Most of that search ran on a quicker network that we taught to copy the potential, which then refined the lowest. All structures are closed shells, so no path by way of radicals, or of the solid's own electrons and holes, was searched.", "structures_and_vibrations": "B3LYP-D4 in PySCF, in a C-PCM continuum of water with SMD's radii (but at least 2 Å for metals), then converged the lowest candidates, followed each saddle downhill to both its ends by relaxations in short steps, and gave the vibrations, by differences of its forces. Its basis is def2-SVP on H to F, and def2-TZVP on heavier atoms without the main groups' f functions, with diffuse functions on N, chalcogens and halogens. Every structure, vibration and energy here is from DFT or beyond. ", "energies": "Final energies are single points by PySCF, in the def2-TZVPD basis with density fitting, in SMD's continuum of water at 25 °C, with SMD18's radii for Br and I and at least 2 Å for each metal. Elements past Kr have def2's scalar-relativistic core potentials, and there is no other relativity, no spin–orbit coupling and no counterpoise correction. The second continuum is C-PCM, with 1.2 times the van der Waals radii (1.32 Å for H, and at least 2.4 Å for metals) and no surface tensions. The values in a vacuum are on the same structures. There most ions with two or more negative charges don't bind their last electrons, which only the basis holds in. CCSD(T) is a composite estimate of its basis limit in a vacuum, with ωB97M-V's solvation energy added: Hartree–Fock in quadruple zeta, MP2's correlation extrapolated from triple and quadruple zeta (both by PySCF), and Psi4's DLPNO-CCSD(T) less its local MP2 in triple zeta, with its normal cut-offs, but for a tight one on pairs and looser ones on triples. The bases are jun-cc-pV(n+d)Z for H, B to F and Al to Cl, cc-pwCVnZ for the d block, and aug-cc-pwCVnZ less its highest diffuse shell for the heavier p block, with core potentials from Cu on. The d block's outer cores and the heavier p block's d shells are correlated, and other cores are frozen. On 14 small reactions of ours, the local approximation was 0.014 eV (0.6% of their mean size) from canonical CCSD(T) on average, and at most 0.04 eV (3%), and bound every complex a little too weakly.", "charges_and_bond_orders": "Charges, Wiberg's bond orders (both in intrinsic atomic orbitals) and frontier levels are ωB97M-V's in SMD. Atoms are numbered by their lines in that point's own structure, and angles are in degrees.", "free_energies": "A free energy adds to each method's energy the zero-point and thermal terms of a rigid rotor and harmonic oscillator, with Grimme's free-rotor entropy for soft modes, at 1 mol/L. Each state is the lowest arrangement that was found for it, with no symmetry number or entropy of conformers, so values are for one bond. Changes of conformer and of hydrogen bonds, the moves of protons away from an intermediate's centre or within the reactants' and products' complexes, and a metal's uptake of water are all taken to be fast.", "barriers_and_rates": "The barrier is the largest rise in free energy along the path, from the separate reactants, their complex, or any intermediate that is reached before that rise's top. B3LYP-D4, with estimated thermal terms, judges which minima off the path are so reached. But where such a minimum seemed deep enough to raise the barrier, and its way in lay within about 30 kJ/mol of that top, ωB97M-V at 25 °C settles it for all methods. Every method's barrier is along the path that is lowest by ωB97M-V, which needn't be its own lowest. Rates are Eyring's, with no tunnelling or recrossing. The continuum is that of pure water at 25 °C at every temperature, which is a rough stand-in for a hot or concentrated bath, and its own entropy is counted in the energy. Bringing molecules together costs a gas's entropy here, so a barrier from the separate reactants probably grows too fast with temperature, by roughly 15 kJ/mol in 100 K, and these rates give no reliable activation energy."}, "known_errors": "These calculations missed their check against measurements, in every method. On 31 measured rates of molecules in water, ωB97M-V's barriers are 13 kJ/mol (17%) off on average, which is over a hundredfold in rate. It orders 49 of 53 clearly different pairs of molecules' rates rightly, but its differences are about as far off as the measured ones are large. Against 19 etch rates of Si, Ge and their compounds, each taken as one site's barrier, it's 27 kJ/mol (30%) off, and orders only 16 of 21 clear pairs rightly, so it doesn't predict selectivities. Its 22 activation energies are 30 kJ/mol (51%) too low on average. No molecule tested an oxidation, fluoride's attack on Si, or any bond of Si or Ge but Si–O, and nothing tested HfO₂, ZrO₂, a low-k film or any III–V compound but AlN. For Si–O bonds, ωB97M-V's barriers are 13 kJ/mol (19%) too high on average for four methylsiloxanes with H₃O⁺ and OH⁻, but 30 (30%) too low against six etch rates of silica. Water's own path also runs in such a bath, so a barrier above water's doesn't mean that this etchant slows the step. In our own tests, three new searches in place of the one, with an earlier and less thorough way of following them up, moved 102 barriers by 4 kJ/mol (6%) on average, 13 of them by over 10, and by at most 26. Converging and vibrating the structures again in a triple-zeta basis on every atom moved 21 smaller cases' barriers by 1.2 kJ/mol (1.4%) on average, and by at most 4. The forces leave out the grid's response. Adding it, on a finer grid, moved 34 structures' free energies by 0.3 kJ/mol on average (0.4% of a typical barrier), and by at most 3.", "separate_reactants": {"about": "The zero of every level is the cluster alone at 1 mol/L, and the etchant together with its waters at 1 mol/L, each in the continuum.", "cluster": {"centre": "Si2", "centre's_charge": 2.08, "centre's_neighbours": [{"atoms": "Si2–O6", "group": "O(Si), which leaves", "length_ang": 1.643, "bond_order": 0.72, "charge": -1.04, "hydrogen_bonds_accepted": 0}, {"atoms": "Si2–F1", "group": "F", "length_ang": 1.581, "bond_order": 0.68, "charge": -0.55, "hydrogen_bonds_accepted": 0, "angle_from_the_leaving_atom": 115}, {"atoms": "Si2–F3", "group": "F", "length_ang": 1.581, "bond_order": 0.68, "charge": -0.55, "hydrogen_bonds_accepted": 0, "angle_from_the_leaving_atom": 115}, {"atoms": "Si2–O4", "group": "O(Si)", "length_ang": 1.643, "bond_order": 0.72, "charge": -1.04, "hydrogen_bonds_accepted": 0, "angle_from_the_leaving_atom": 91}], "highest_filled_eV": -11.884, "lowest_empty_eV": 0.687}, "etchant_with_its_waters": {"molecules": "H₃PO₄ + 4 H₂O", "highest_filled_eV": -11.133}}, "mechanism": "associative: the centre takes a new group, and the bond breaks afterwards", "lowest_path_found": [{"point": "the reactants' complex", "molecules": "Si₂H₂O₂F₂ + H₃PO₄ + 4 H₂O", "free_energy_at_25_C_kJ_per_mol": {"ωB97M-V": 29.7, "PBE0-D3(BJ)": 26.0, "r²SCAN-D4": 25.0, "LC-ωPBE-D3(BJ)": 28.3, "ωB97M-V in C-PCM": 29.3}, "energy_without_thermal_terms_by_ωB97M-V_kJ_per_mol": -25.5, "centre": "Si2", "centre's_charge": 2.07, "centre's_neighbours": [{"atoms": "Si2–O6", "group": "O(Si), which leaves", "length_ang": 1.65, "bond_order": 0.69, "charge": -1.01, "hydrogen_bonds_accepted": 1}, {"atoms": "Si2–F1", "group": "F", "length_ang": 1.575, "bond_order": 0.69, "charge": -0.54, "hydrogen_bonds_accepted": 0, "angle_from_the_leaving_atom": 117}, {"atoms": "Si2–F3", "group": "F", "length_ang": 1.582, "bond_order": 0.68, "charge": -0.55, "hydrogen_bonds_accepted": 0, "angle_from_the_leaving_atom": 113}, {"atoms": "Si2–O4", "group": "O(Si)", "length_ang": 1.64, "bond_order": 0.73, "charge": -1.03, "hydrogen_bonds_accepted": 0, "angle_from_the_leaving_atom": 91}]}, {"point": "held point 1", "what": "No lower saddle was found for this part, in which Si2–O7 forms. In its place this is the structure relaxed with Si2–O7 held apart, from which DFT falls to the bonded side when it's let go.", "force_left_on_that_bond_eV_per_ang": 0.05, "free_energy_at_25_C_kJ_per_mol": {"ωB97M-V": 26.8, "PBE0-D3(BJ)": 25.8, "r²SCAN-D4": 22.1, "LC-ωPBE-D3(BJ)": 27.3, "ωB97M-V in C-PCM": 25.0}, "energy_without_thermal_terms_by_ωB97M-V_kJ_per_mol": -27.9, "note": "By ωB97M-V, with the thermal terms, it lies under a neighbouring minimum, and so is no barrier from that side.", "centre": "Si2", "centre's_charge": 2.06, "centre's_neighbours": [{"atoms": "Si2–O6", "group": "O(Si), which leaves", "length_ang": 1.651, "bond_order": 0.7, "charge": -1.0, "hydrogen_bonds_accepted": 1}, {"atoms": "Si2–F1", "group": "F", "length_ang": 1.576, "bond_order": 0.68, "charge": -0.54, "hydrogen_bonds_accepted": 0, "angle_from_the_leaving_atom": 118}, {"atoms": "Si2–F3", "group": "F", "length_ang": 1.581, "bond_order": 0.68, "charge": -0.55, "hydrogen_bonds_accepted": 0, "angle_from_the_leaving_atom": 114}, {"atoms": "Si2–O4", "group": "O(Si)", "length_ang": 1.644, "bond_order": 0.72, "charge": -1.03, "hydrogen_bonds_accepted": 0, "angle_from_the_leaving_atom": 90}, {"atoms": "Si2–O7", "group": "OH₂", "length_ang": 3.368, "bond_order": 0, "charge": -0.77, "hydrogen_bonds_accepted": 1, "angle_from_the_leaving_atom": 80}]}, {"point": "intermediate 1", "what": "an adduct", "molecules": "Si₂H₄O₃F₂ + H₃PO₄ + 3 H₂O", "free_energy_at_25_C_kJ_per_mol": {"ωB97M-V": -26.9, "PBE0-D3(BJ)": -34.8, "r²SCAN-D4": -40.5, "LC-ωPBE-D3(BJ)": -33.9, "ωB97M-V in C-PCM": -25.8}, "energy_without_thermal_terms_by_ωB97M-V_kJ_per_mol": -82.4, "centre": "Si2", "centre's_charge": 1.98, "centre's_neighbours": [{"atoms": "Si2–O6", "group": "O(Si), which leaves", "length_ang": 1.821, "bond_order": 0.48, "charge": -1.01, "hydrogen_bonds_accepted": 1}, {"atoms": "Si2–F1", "group": "F", "length_ang": 1.66, "bond_order": 0.55, "charge": -0.62, "hydrogen_bonds_accepted": 0, "angle_from_the_leaving_atom": 175}, {"atoms": "Si2–F3", "group": "F", "length_ang": 1.625, "bond_order": 0.61, "charge": -0.59, "hydrogen_bonds_accepted": 0, "angle_from_the_leaving_atom": 92}, {"atoms": "Si2–O4", "group": "O(Si)", "length_ang": 1.691, "bond_order": 0.68, "charge": -1.05, "hydrogen_bonds_accepted": 0, "angle_from_the_leaving_atom": 82}, {"atoms": "Si2–O15", "group": "OH₂", "length_ang": 1.705, "bond_order": 0.58, "charge": -0.73, "hydrogen_bonds_accepted": 0, "angle_from_the_leaving_atom": 90}]}, {"point": "saddle 1", "what": "Between the two ends of its descents, Si2–O6 breaks, H20 moves from O8 to O6 and H27 moves from O15 to O12.", "unstable_mode_per_cm": "618i", "that_mode_mostly_changes": ["O15–H27", "O12–H27"], "free_energy_at_25_C_kJ_per_mol": {"ωB97M-V": -27.8, "PBE0-D3(BJ)": -36.8, "r²SCAN-D4": -43.4, "LC-ωPBE-D3(BJ)": -36.0, "ωB97M-V in C-PCM": -31.0}, "energy_without_thermal_terms_by_ωB97M-V_kJ_per_mol": -73.9, "note": "By ωB97M-V, with the thermal terms, it lies under a neighbouring minimum, and so is no barrier from that side.", "centre": "Si2", "centre's_charge": 1.97, "centre's_neighbours": [{"atoms": "Si2–O6", "group": "O(Si), which leaves", "length_ang": 1.845, "bond_order": 0.46, "charge": -1.0, "hydrogen_bonds_accepted": 1}, {"atoms": "Si2–F1", "group": "F", "length_ang": 1.641, "bond_order": 0.58, "charge": -0.58, "hydrogen_bonds_accepted": 1, "angle_from_the_leaving_atom": 90}, {"atoms": "Si2–F3", "group": "F", "length_ang": 1.661, "bond_order": 0.56, "charge": -0.62, "hydrogen_bonds_accepted": 0, "angle_from_the_leaving_atom": 175}, {"atoms": "Si2–O4", "group": "O(Si)", "length_ang": 1.692, "bond_order": 0.68, "charge": -1.04, "hydrogen_bonds_accepted": 0, "angle_from_the_leaving_atom": 81}, {"atoms": "Si2–O15", "group": "OH", "length_ang": 1.679, "bond_order": 0.64, "charge": -0.8, "hydrogen_bonds_accepted": 1, "angle_from_the_leaving_atom": 90}], "other_changing_bonds": [{"atoms": "O6–H20", "length_ang": 1.417, "bond_order": 0.24}, {"atoms": "O8–H20", "length_ang": 1.06, "bond_order": 0.59}, {"atoms": "O12–H27", "length_ang": 1.178, "bond_order": 0.45}, {"atoms": "O15–H27", "length_ang": 1.231, "bond_order": 0.38}]}, {"point": "the products' complex", "molecules": "Si₂H₄O₃F₂ + H₃PO₄ + 3 H₂O", "free_energy_at_25_C_kJ_per_mol": {"ωB97M-V": -104.6, "PBE0-D3(BJ)": -110.7, "r²SCAN-D4": -115.7, "LC-ωPBE-D3(BJ)": -106.9, "ωB97M-V in C-PCM": -106.9}, "energy_without_thermal_terms_by_ωB97M-V_kJ_per_mol": -163.2, "centre": "Si2", "centre's_charge": 2.08, "centre's_neighbours": [{"atoms": "Si2–O6", "group": "OH(Si), which leaves", "length_ang": 3.774, "bond_order": 0, "charge": -0.9, "hydrogen_bonds_accepted": 1}, {"atoms": "Si2–F1", "group": "F", "length_ang": 1.595, "bond_order": 0.64, "charge": -0.58, "hydrogen_bonds_accepted": 0}, {"atoms": "Si2–F3", "group": "F", "length_ang": 1.597, "bond_order": 0.65, "charge": -0.57, "hydrogen_bonds_accepted": 0}, {"atoms": "Si2–O4", "group": "O(Si)", "length_ang": 1.594, "bond_order": 0.77, "charge": -1.02, "hydrogen_bonds_accepted": 0}, {"atoms": "Si2–O15", "group": "OH", "length_ang": 1.608, "bond_order": 0.79, "charge": -0.9, "hydrogen_bonds_accepted": 1}], "imaginary_modes_counted_as_real_per_cm": ["11i"]}], "barrier": {"at_25_C_kJ_per_mol": {"ωB97M-V": 29.7, "PBE0-D3(BJ)": 26.0, "r²SCAN-D4": 25.0, "LC-ωPBE-D3(BJ)": 28.3, "ωB97M-V in C-PCM": 29.3}, "range_over_the_methods_kJ_per_mol": 4.7, "that_range_as_percent_of_ωB97M-V's_barrier": 16, "by_ωB97M-V_it_runs": "from the separate reactants to the reactants' complex", "its_parts_by_ωB97M-V_kJ_per_mol": {"energy_in_a_vacuum": -73.9, "the_continuum": 48.5, "zero_point_energy": 4.8, "thermal_enthalpy": 3.0, "minus_T_times_entropy": 47.4}, "the_same_rise_by_the_structures'_B3LYP-D4_kJ_per_mol": 21.6}, "rates": [{"celsius": 25, "barrier_by_ωB97M-V_kJ_per_mol": 29.7, "log10_of_the_rate_per_second_with_1_mol_per_L_of_etchant": {"ωB97M-V": 7.6, "PBE0-D3(BJ)": 8.2, "r²SCAN-D4": 8.4, "LC-ωPBE-D3(BJ)": 7.8, "ωB97M-V in C-PCM": 7.7}}, {"celsius": 80, "barrier_by_ωB97M-V_kJ_per_mol": 39.4, "log10_of_the_rate_per_second_with_1_mol_per_L_of_etchant": {"ωB97M-V": 7.0, "PBE0-D3(BJ)": 7.6, "r²SCAN-D4": 7.7, "LC-ωPBE-D3(BJ)": 7.2, "ωB97M-V in C-PCM": 7.1}}, {"celsius": 160, "barrier_by_ωB97M-V_kJ_per_mol": 53.4, "log10_of_the_rate_per_second_with_1_mol_per_L_of_etchant": {"ωB97M-V": 6.5, "PBE0-D3(BJ)": 6.9, "r²SCAN-D4": 7.1, "LC-ωPBE-D3(BJ)": 6.7, "ωB97M-V in C-PCM": 6.6}}], "another_path": {"mechanism": "associative: the centre takes a new group, and the bond breaks afterwards", "points": ["the reactants' complex", "held point 1", "intermediate 1", {"point": "saddle 2", "what": "Between the two ends of its descents, H19 moves from O7 to O15.", "unstable_mode_per_cm": "408i", "that_mode_mostly_changes": ["O15–H19", "O7–H19"], "free_energy_at_25_C_kJ_per_mol": {"ωB97M-V": -26.3, "PBE0-D3(BJ)": -34.3, "r²SCAN-D4": -40.3, "LC-ωPBE-D3(BJ)": -34.1, "ωB97M-V in C-PCM": -23.4}, "energy_without_thermal_terms_by_ωB97M-V_kJ_per_mol": -77.9, "centre": "Si2", "centre's_charge": 1.97, "centre's_neighbours": [{"atoms": "Si2–O6", "group": "O(Si), which leaves", "length_ang": 1.829, "bond_order": 0.48, "charge": -1.01, "hydrogen_bonds_accepted": 1}, {"atoms": "Si2–F1", "group": "F", "length_ang": 1.64, "bond_order": 0.58, "charge": -0.58, "hydrogen_bonds_accepted": 1, "angle_from_the_leaving_atom": 91}, {"atoms": "Si2–F3", "group": "F", "length_ang": 1.661, "bond_order": 0.55, "charge": -0.62, "hydrogen_bonds_accepted": 0, "angle_from_the_leaving_atom": 175}, {"atoms": "Si2–O4", "group": "O(Si)", "length_ang": 1.693, "bond_order": 0.68, "charge": -1.04, "hydrogen_bonds_accepted": 0, "angle_from_the_leaving_atom": 82}, {"atoms": "Si2–O7", "group": "OH₂", "length_ang": 1.69, "bond_order": 0.62, "charge": -0.78, "hydrogen_bonds_accepted": 0, "angle_from_the_leaving_atom": 91}], "other_changing_bonds": [{"atoms": "O7–H19", "length_ang": 1.177, "bond_order": 0.44}, {"atoms": "O15–H19", "length_ang": 1.234, "bond_order": 0.39}]}, {"point": "intermediate 2", "what": "an adduct", "molecules": "Si₂H₃O₃F₂⁻ + H₃PO₄ + H₃O⁺ + 2 H₂O", "free_energy_at_25_C_kJ_per_mol": {"ωB97M-V": -27.0, "PBE0-D3(BJ)": -31.7, "r²SCAN-D4": -38.2, "LC-ωPBE-D3(BJ)": -31.7, "ωB97M-V in C-PCM": -18.4}, "energy_without_thermal_terms_by_ωB97M-V_kJ_per_mol": -94.1, "centre": "Si2", "centre's_charge": 1.97, "centre's_neighbours": [{"atoms": "Si2–O6", "group": "O(Si), which leaves", "length_ang": 1.938, "bond_order": 0.39, "charge": -0.98, "hydrogen_bonds_accepted": 2}, {"atoms": "Si2–F1", "group": "F", "length_ang": 1.662, "bond_order": 0.56, "charge": -0.62, "hydrogen_bonds_accepted": 0, "angle_from_the_leaving_atom": 174}, {"atoms": "Si2–F3", "group": "F", "length_ang": 1.623, "bond_order": 0.6, "charge": -0.59, "hydrogen_bonds_accepted": 0, "angle_from_the_leaving_atom": 89}, {"atoms": "Si2–O4", "group": "O(Si)", "length_ang": 1.682, "bond_order": 0.68, "charge": -1.04, "hydrogen_bonds_accepted": 0, "angle_from_the_leaving_atom": 80}, {"atoms": "Si2–O7", "group": "OH", "length_ang": 1.667, "bond_order": 0.69, "charge": -0.86, "hydrogen_bonds_accepted": 1, "angle_from_the_leaving_atom": 88}]}, {"point": "saddle 3", "what": "Between the two ends of its descents, Si2–O6 breaks and H20 moves from O8 to O6.", "unstable_mode_per_cm": "566i", "that_mode_mostly_changes": ["O6–H20", "O8–H20"], "free_energy_at_25_C_kJ_per_mol": {"ωB97M-V": -31.0, "PBE0-D3(BJ)": -38.2, "r²SCAN-D4": -43.4, "LC-ωPBE-D3(BJ)": -37.8, "ωB97M-V in C-PCM": -25.9}, "energy_without_thermal_terms_by_ωB97M-V_kJ_per_mol": -83.0, "note": "By ωB97M-V, with the thermal terms, it lies under a neighbouring minimum, and so is no barrier from that side.", "centre": "Si2", "centre's_charge": 1.97, "centre's_neighbours": [{"atoms": "Si2–O6", "group": "O(Si), which leaves", "length_ang": 1.935, "bond_order": 0.38, "charge": -0.94, "hydrogen_bonds_accepted": 1}, {"atoms": "Si2–F1", "group": "F", "length_ang": 1.638, "bond_order": 0.58, "charge": -0.57, "hydrogen_bonds_accepted": 1, "angle_from_the_leaving_atom": 88}, {"atoms": "Si2–F3", "group": "F", "length_ang": 1.657, "bond_order": 0.56, "charge": -0.62, "hydrogen_bonds_accepted": 0, "angle_from_the_leaving_atom": 174}, {"atoms": "Si2–O4", "group": "O(Si)", "length_ang": 1.68, "bond_order": 0.69, "charge": -1.04, "hydrogen_bonds_accepted": 0, "angle_from_the_leaving_atom": 79}, {"atoms": "Si2–O15", "group": "OH", "length_ang": 1.647, "bond_order": 0.71, "charge": -0.87, "hydrogen_bonds_accepted": 1, "angle_from_the_leaving_atom": 89}], "other_changing_bonds": [{"atoms": "O6–H20", "length_ang": 1.21, "bond_order": 0.4}, {"atoms": "O8–H20", "length_ang": 1.192, "bond_order": 0.43}]}, "the products' complex"], "barrier_at_25_C_kJ_per_mol": {"ωB97M-V": 29.7, "PBE0-D3(BJ)": 26.0, "r²SCAN-D4": 25.0, "LC-ωPBE-D3(BJ)": 28.3, "ωB97M-V in C-PCM": 29.3}}, "net_reaction": {"about": "That bond's reaction with the neutral reagent, between separate molecules in the continuum with no explicit water, each at 1 mol/L but for water, which is pure. Against eight measured equilibria, ωB97M-V's net reactions are 28 kJ/mol (109%) too favourable for the four in which HF replaces a borate's OH, and 6 (47%) off on average for the rest.", "smiles": "F[Si]1(F)O[SiH2]O1 + O >> O[SiH2]O[Si](O)(F)F", "free_energy_at_25_C_kJ_per_mol": {"ωB97M-V": -106.8, "PBE0-D3(BJ)": -106.0, "r²SCAN-D4": -110.7, "LC-ωPBE-D3(BJ)": -106.5, "CCSD(T)": -107.8, "ωB97M-V in C-PCM": -109.1}, "energy_without_thermal_terms_by_ωB97M-V_kJ_per_mol": -131.2}, "other_saddles_or_held_points": {"about": "These are the structures' own B3LYP-D4 energies, with no thermal terms, above the reactants' complex. None is on the paths above.", "list": [{"between": ["an adduct", "an adduct"], "is_a_saddle": true, "energy_kJ_per_mol": -54.9, "changing_bonds_ang": ["Si–O 3.07"]}, {"between": ["intermediate 2", "an adduct"], "is_a_saddle": true, "energy_kJ_per_mol": -39.6, "changing_bonds_ang": ["Si–O 2.27", "O–H 1.04", "O–H 1.49"]}, {"between": ["intermediate 1", "an adduct"], "is_a_saddle": false, "energy_kJ_per_mol": -33.0, "changing_bonds_ang": ["Si–O 3.37"]}, {"between": ["the reactants' complex", "an adduct"], "is_a_saddle": false, "energy_kJ_per_mol": 8.8, "changing_bonds_ang": ["Si–O 3.37"]}, {"between": ["the reactants' complex", "intermediate 2"], "is_a_saddle": false, "energy_kJ_per_mol": 14.2, "changing_bonds_ang": ["Si–O 3.37"]}]}, "starts_in_the_search": 7095, "doubts": ["Some of these results are doubtful; see the notes after them."], "series": ["SiF₂ in a ring of O and SiH₂, in which what changes is the ring's size", "SiF₂–O in the ring SiF₂O(SiH₂O) with each etchant"], "structures_ang": {"the separate cluster": ["F 1.826 1.607 -0.235", "Si 0.409 0.951 -0.480", "F -0.317 1.888 -1.526", "O -0.450 0.629 0.884", "Si -0.450 -1.043 0.526", "O 0.440 -0.643 -0.879", "H 0.331 -1.830 1.488", "H -1.790 -1.560 0.222"], "the reactants' complex": ["F 1.074 -2.254 -1.227", "Si -0.439 -2.586 -0.941", "F -1.058 -2.923 -2.357", "O -0.730 -3.714 0.214", "Si -1.676 -2.622 1.121", "O -1.312 -1.468 -0.099", "O 1.691 0.694 -2.684", "O -0.220 2.235 1.770", "P -0.055 1.849 0.265", "O 0.006 3.245 -0.424", "O -1.410 1.207 -0.243", "O 1.103 0.943 -0.008", "O 1.384 -1.220 1.655", "O 0.012 0.291 3.421", "O 0.523 3.133 -2.929", "H -1.119 -2.294 2.434", "H -3.099 -2.982 1.111", "H 1.184 -0.042 -3.057", "H 1.505 0.670 -1.715", "H -0.158 1.458 2.443", "H 0.182 3.228 -1.439", "H -1.422 0.214 -0.199", "H 2.318 -1.394 1.846", "H 1.383 -0.480 1.003", "H -0.837 -0.135 3.619", "H 0.519 -0.368 2.875", "H 0.932 2.228 -2.983", "H -0.279 3.089 -3.472"], "held point 1": ["F 1.450 -2.253 -1.118", "Si -0.101 -2.523 -1.047", "F -0.563 -2.776 -2.538", "O -0.529 -3.717 -0.001", "Si -1.535 -2.665 0.882", "O -1.047 -1.447 -0.228", "O 0.751 0.325 -2.631", "O -0.016 2.349 1.869", "P 0.030 1.910 0.372", "O -0.007 3.282 -0.370", "O -1.340 1.199 0.024", "O 1.184 1.026 0.016", "O 1.475 -1.116 1.745", "O 0.007 0.351 3.474", "O 0.032 2.945 -2.927", "H -1.084 -2.420 2.253", "H -2.959 -2.991 0.735", "H 1.051 0.491 -1.708", "H 1.539 0.023 -3.108", "H -0.035 1.569 2.542", "H -0.011 3.203 -1.394", "H -1.256 0.217 -0.108", "H 2.405 -1.243 1.984", "H 1.475 -0.392 1.076", "H -0.873 -0.050 3.562", "H 0.538 -0.293 2.933", "H 0.272 1.984 -2.970", "H -0.853 3.009 -3.319"], "intermediate 1": ["F -2.107 2.727 -1.228", "Si -0.766 2.464 -0.286", "F 0.257 2.894 -1.473", "O -1.243 3.578 0.894", "Si 0.016 3.296 1.962", "O 0.599 2.179 0.885", "O -2.698 -0.512 -1.633", "O 2.272 0.301 0.926", "P 1.636 -1.110 1.101", "O 2.391 -2.113 0.192", "O 2.054 -1.655 2.529", "O 0.147 -1.074 0.903", "O 1.402 -2.614 -2.087", "O -1.118 -2.612 -1.019", "O -1.128 0.798 -0.247", "H 0.888 4.470 2.156", "H -0.430 2.725 3.247", "H -2.648 -0.288 -2.576", "H -2.234 -1.385 -1.532", "H 1.605 1.096 0.919", "H 2.009 -2.279 -0.760", "H 1.786 -1.092 3.276", "H 0.438 -2.666 -1.867", "H 1.489 -1.880 -2.715", "H -1.477 -3.465 -0.728", "H -0.727 -2.192 -0.217", "H -0.571 0.096 0.255", "H -1.845 0.312 -0.876"], "saddle 1": ["F 0.634 1.603 -1.489", "Si -0.566 1.902 -0.412", "F -1.718 1.944 -1.608", "O -0.919 3.471 0.114", "Si 0.198 3.551 1.357", "O 0.671 2.017 0.953", "O -2.806 -0.995 -1.067", "O 2.164 0.201 1.722", "P 1.436 -1.166 1.738", "O 1.896 -2.050 0.559", "O 1.943 -1.999 2.969", "O -0.072 -0.972 1.807", "O 1.437 -1.177 -1.742", "O -0.924 -2.265 -2.634", "O -1.196 0.503 0.270", "H 1.230 4.584 1.145", "H -0.424 3.666 2.689", "H -2.195 -1.515 -1.642", "H -3.237 -1.646 -0.492", "H 1.565 1.022 1.419", "H 1.697 -1.679 -0.411", "H 1.779 -1.601 3.843", "H 1.285 -0.215 -1.703", "H 0.592 -1.562 -2.084", "H -1.067 -2.112 -3.583", "H -0.913 -3.232 -2.537", "H -0.615 -0.227 1.073", "H -1.876 -0.050 -0.255"], "the products' complex": ["F -2.935 0.822 -1.943", "Si -2.407 1.452 -0.576", "F -3.638 2.298 -0.012", "O -1.206 2.462 -0.856", "Si 0.380 2.865 -1.099", "O 1.303 1.525 -1.266", "O -0.102 -2.346 3.224", "O 1.340 -0.405 0.531", "P 0.981 -1.753 -0.021", "O 1.881 -2.241 -1.193", "O 1.119 -2.906 1.020", "O -0.492 -1.766 -0.593", "O 2.004 -0.463 -3.051", "O -0.465 0.305 2.419", "O -2.061 0.215 0.392", "H 0.472 3.616 -2.362", "H 0.789 3.663 0.074", "H -0.336 -1.398 3.099", "H -0.949 -2.812 3.304", "H 1.344 0.849 -0.528", "H 1.942 -1.573 -1.974", "H 0.632 -2.731 1.907", "H 1.713 0.346 -2.567", "H 1.337 -0.607 -3.740", "H 0.332 0.209 1.841", "H -0.339 1.110 2.946", "H -1.105 -1.074 -0.227", "H -1.534 0.339 1.250"], "saddle 2": ["F -0.999 -1.824 1.050", "Si -0.802 -1.824 -0.578", "F 0.316 -3.051 -0.511", "O -1.827 -2.698 -1.604", "Si -3.005 -1.521 -1.775", "O -2.108 -0.559 -0.772", "O 0.385 -0.733 -1.084", "O -0.098 2.501 1.459", "P -0.762 2.456 0.050", "O -1.017 4.000 -0.175", "O -2.169 1.782 0.168", "O 0.067 1.818 -1.017", "O 3.121 -0.317 1.731", "O 0.504 0.247 2.481", "O 2.753 -1.076 -0.792", "H -4.314 -1.925 -1.225", "H -3.127 -1.020 -3.157", "H 0.200 0.268 -1.104", "H 1.541 -0.917 -0.961", "H 0.144 1.580 1.864", "H -1.410 4.227 -1.036", "H -2.201 0.823 -0.218", "H 3.547 -0.995 2.281", "H 3.675 0.475 1.833", "H -0.052 -0.461 2.109", "H 1.429 0.013 2.232", "H 3.245 -0.488 -1.390", "H 2.966 -0.781 0.142"], "intermediate 2": ["F -2.221 -0.149 3.527", "Si -1.595 -0.530 2.035", "F -2.458 0.605 1.259", "O -2.193 -2.102 2.054", "Si -1.654 -2.629 0.566", "O -0.929 -1.152 0.325", "O -0.036 -0.083 2.423", "O 3.650 -0.161 0.528", "P 2.305 0.226 -0.221", "O 1.572 -1.147 -0.240", "O 2.543 0.866 -1.536", "O 1.476 1.188 0.717", "O -1.285 0.496 -1.656", "O -0.518 2.702 -0.600", "O 0.614 0.107 -3.313", "H -2.754 -2.919 -0.373", "H -0.696 -3.747 0.660", "H 0.942 0.726 1.441", "H 0.077 0.254 3.326", "H 4.352 0.511 0.479", "H 0.573 -1.144 -0.011", "H -1.052 1.407 -1.241", "H -0.548 0.311 -2.359", "H -1.183 -0.185 -0.909", "H -1.144 3.079 0.038", "H 0.220 2.344 -0.063", "H 0.555 0.702 -4.076", "H 1.387 0.424 -2.780"], "saddle 3": ["F 0.693 2.333 -0.627", "Si -0.854 1.856 -0.384", "F -1.311 2.293 -1.916", "O -1.927 2.894 0.387", "Si -1.562 2.583 1.987", "O -0.390 1.536 1.467", "O 2.756 0.544 -1.343", "O 0.845 -0.384 2.210", "P 0.361 -1.772 1.775", "O 1.262 -2.491 0.817", "O 0.227 -2.711 3.049", "O -1.118 -1.636 1.237", "O 1.578 -1.718 -1.567", "O -0.746 -1.241 -2.770", "O -1.137 0.242 -0.551", "H -1.046 3.768 2.696", "H -2.668 1.937 2.718", "H 3.176 0.845 -2.165", "H 2.103 1.234 -1.119", "H 0.224 0.578 1.880", "H 1.415 -2.043 -0.593", "H -0.277 -2.327 3.788", "H 2.045 -0.804 -1.510", "H 0.694 -1.582 -2.025", "H -0.657 -0.859 -3.659", "H -1.337 -2.005 -2.873", "H -1.206 -0.909 0.540", "H -1.141 -0.163 -1.451"]}, "notes_on_the_results": {"doubts": ["The highest point of the climb is the reactants' complex, and no saddle, so the barrier is only a rough one."]}, "run_times": ["search by a learned potential (OrbMol-v2) plus a model of solvation (28 atoms): 1,031 s on 32 vCPUs (AMD EPYC).", "convergence of saddles, with the descents to their ends, by B3LYP-D4 in C-PCM water, in PySCF, 9 runs (28 atoms): 546 to 1,664 s each on 16 vCPUs (AMD EPYC, Intel Xeon).", "relaxation of the lowest candidates by B3LYP-D4 in C-PCM water, in PySCF, 4 runs (28 atoms): 450 to 946 s each on 16 vCPUs (AMD EPYC, Intel Xeon).", "vibrations by B3LYP-D4 in C-PCM water, in PySCF, 8 runs (28 atoms): 653 to 956 s each on 32 vCPUs (AMD EPYC, Intel Xeon).", "def2-TZVPD single points in PySCF, in four functionals in SMD water, and in ωB97M-V also in C-PCM and a vacuum, 13 runs (28 atoms): 664 to 1,311 s each on 8 vCPUs (AMD EPYC, Intel Xeon).", "search by a learned potential (OrbMol-v2) plus a model of solvation, 2 runs (3 to 8 atoms): 10 to 17 s each on 4 vCPUs (AMD EPYC).", "relaxation of the lowest candidates by B3LYP-D4 in C-PCM water, in PySCF, 3 runs (3 to 11 atoms): 17 to 668 s each on 4 vCPUs (AMD EPYC).", "vibrations by B3LYP-D4 in C-PCM water, in PySCF, 3 runs (3 to 11 atoms): 7 to 260 s each on 4 vCPUs (AMD EPYC, Intel Xeon).", "search by a learned potential (OrbMol-v2) plus a model of solvation, 2 runs (11 to 20 atoms): 98 to 636 s each on 16 vCPUs (AMD EPYC, Intel Xeon).", "relaxation of the lowest candidates by B3LYP-D4 in C-PCM water, in PySCF (20 atoms): 182 s on 8 vCPUs (AMD EPYC).", "vibrations by B3LYP-D4 in C-PCM water, in PySCF (20 atoms): 343 s on 16 vCPUs (AMD EPYC).", "def2-TZVPD single points in PySCF, in four functionals in SMD water, and in ωB97M-V also in C-PCM and a vacuum, 4 runs (3 to 20 atoms): 18 to 464 s each on 4 vCPUs (AMD EPYC, Intel Xeon)."]}